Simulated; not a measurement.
{"formula": "Ba3Sr3Sb4As2", "space_group": "P-62m", "property": "orbital make-up of the electronic states", "method": {"name": "r²SCAN+rVV10, with Löwdin's projections of the states", "program": "our DFT code", "known_error": "In our tests on 61 crystals, our DFT code and VASP agreed within 0.05 eV on a centre and 1 point on a share nine times in ten, but another choice of orbitals often changes a share by 10 to 60% of itself, and typically moves a centre by 0.1 eV, or by 0.3 for an early metal's d and 0.7 for a metal's p."}, "notes": ["Our DFT code projects the states on free atoms' orbitals, made orthogonal by Löwdin's method, and our own script averages over energy, so counts and shares are approximate.", "A shell's centre is the mean energy of the middle 80% of its filled states, over all its element's atoms, and its marks are the means around their 10% and 90% points. Its count includes its share of the bonds, so a formally empty shell has one too.", "Energies are from the valence-band top, and states are counted down to −17 eV. A shell may have gaps between its marks, so its centre is a mean and needn't be a level. Weight in a distant band can pull a mark far out, and the centre too.", "The shares of the highest filled and the lowest empty state are means over any states that are degenerate with them. Those within 0.3 eV can differ, since a flatter band nearby can outweigh that state.", "The rest of the states lies in shells that aren't named, such as most elements' outer s, or in no orbital, as between the atoms. Most metals' empty p shells aren't projected on, so their neighbours' counts and shares take in part of that weight.", "The empty d shells of Ba and Sr are projected on for the shares, and not for the counts.", "The d shells of Ba and Sr are wide enough to take in part of the neighbours' states, so their weight in the filled states can be too high.", "These states are calculated without spin–orbit coupling, which would split Ba 5p and Sb 5p, and could mix or swap the make-up of the band edges.", "The remaining notes are on the crystal's structure and ground state.", "With spin–orbit coupling a gap in r²SCAN+rVV10 is usually too narrow, so it needn't be nearer the real one than the gap without."], "caution": "The crystal's structure or ground state is in some doubt; see the notes after the results.", "structure": {"cell": {"a": 8.854, "c": 6.619}, "sites": [["Ba", "3f", 0.298, 0, 0], ["Sr", "3g", 0.6628, 0, 0.5], ["Sb", "4h", "1/3", "2/3", 0.2247], ["As", "2e", 0, 0, 0.3119]], "relaxed_in": "r²SCAN+rVV10", "starting_structure": "a calculated one from the Open Quantum Materials Database"}, "values": {"filled_shells": {"Ba 5p": {"electrons_per_atom": 6.0, "centre_eV": -13.37, "lower_mark_eV": -13.6, "upper_mark_eV": -12.9}, "Sb 5s": {"electrons_per_atom": 1.8, "centre_eV": -8.42, "lower_mark_eV": -9.5, "upper_mark_eV": -6.6}, "Sb 5p": {"electrons_per_atom": 4.4, "centre_eV": -1.53, "lower_mark_eV": -3.5, "upper_mark_eV": -0.6}, "As 4s": {"electrons_per_atom": 1.8, "centre_eV": -9.96, "lower_mark_eV": -11.6, "upper_mark_eV": -8.1}, "As 4p": {"electrons_per_atom": 4.5, "centre_eV": -1.88, "lower_mark_eV": -4.0, "upper_mark_eV": -0.6}}, "shares_within_0.3_eV_of_the_valence_band_top_percent": {"Sb 5p": 58, "As 4p": 16, "Sr 4d": 12, "Ba 5d": 12, "the rest": 2}, "shares_within_0.3_eV_of_the_conduction_band_bottom_percent": {"Sb 5p": 56, "Sr 4d": 22, "Sb 5s": 12, "Ba 5d": 5, "As 4s": 1, "the rest": 4}, "shares_of_the_highest_filled_state_percent": {"Sb 5p": 63, "As 4p": 16, "Ba 5d": 12, "Sr 4d": 9, "the rest": 1}, "shares_of_the_lowest_empty_state_percent": {"Sb 5p": 51, "Sr 4d": 24, "Sb 5s": 16, "Ba 5d": 3, "As 4s": 1, "the rest": 5}}, "ground_state": {"method": "r²SCAN+rVV10", "program": "our DFT code", "energy_above_hull_meV_per_atom": 30, "magnetic_order": "none"}, "notes_on_the_results": {"notes": ["The highest energy at which Ba 5p holds most of the states is −13.26 eV, and the next band begins 1.90 eV above that.", "The remaining notes are on the crystal's structure and ground state.", "In r²SCAN+rVV10, a gap as narrow as this crystal's is often half the real one, or less."]}, "run_times": {"this_property": ["Our DFT code, r²SCAN+rVV10 single point with density of states, 2 runs (12 atoms, 80 k-points, 576-point k-mesh for the density of states): 45 to 47 s each on 16 vCPUs (AMD EPYC).", "Of these, the runs added for the analysis of the shells (methods run: r²SCAN+rVV10) used 13 vCPU-minutes.", "Of these, the runs added for the analysis of the band edges (methods run: r²SCAN+rVV10) used 12 vCPU-minutes.", "A calculation may also rest on runs that weren't added for it."]}}